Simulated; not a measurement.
{"formula": "C", "space_group": "Fd-3m", "property": "effective masses", "method": {"name": "r²SCAN without spin–orbit coupling or phonons, as the bare bands' conductivity masses, averaged over each edge's carriers at 300 K", "program": "The DFT code and BoltzTraP2 26.3.1", "known_error": "In our tests against HSE06 with spin–orbit coupling, r²SCAN's mean masses were 8% off for the electrons of 12 semiconductors and 13% off for the holes of nine, which were mostly too light."}, "notes": ["The distance to the next band is the least at one k-point, among the states within 0.1 eV of the edge.", "Coordinates of k are in the reciprocal axes of the conventional cell.", "The remaining notes are on the crystal's structure and ground state.", "A real form can lie above another if it is made at high pressure or temperature. DFT can also misrank two forms, as r²SCAN puts rutile above anatase, and hcp Co above bcc.", "The gap in r²SCAN is typically 20 to 30% too narrow, by our tests."], "caution": "The crystal's structure or ground state is in some doubt; see the notes after the results.", "values": {"electron_mass_mₑ": 0.39, "electron_density_of_states_mass_mₑ": 1.6, "effective_density_of_conduction_states_at_300_K_per_cm3": 5.2e+19, "conduction_bottom_at": "near k = (0.72, 0, 0)", "distance_to_the_next_conduction_band_eV": 1.86, "hole_mass_mₑ": 0.42, "hole_density_of_states_mass_mₑ": 1.3, "effective_density_of_valence_states_at_300_K_per_cm3": 3.5e+19, "valence_top_at": "Γ", "distance_to_the_next_valence_band_eV": 0.0}, "measured": ["The measured hole mass is 0.667 mₑ, for the heavy holes, averaged over directions, by cyclotron resonance (quoted by Peterson et al., arXiv:2003.08007, 2020).", "Measured: electron mass 0.386 m_e (diamond, single crystal, conductivity, time-resolved cyclotron resonance).", "Measured: hole mass 1.1 m_e (diamond, single crystal, effective mass from Hall data, natural p-type, Hall measurements).", "Measured: hole mass 0.75 m_e (diamond, 298 K)."], "structure": {"origin_choice": 2, "cell": {"a": 3.56}, "sites": [["C", "8a", 0.125, 0.125, 0.125]], "relaxed_in": "r²SCAN", "starting_structure": "a measured one from the Crystallography Open Database"}, "ground_state": {"method": "r²SCAN", "program": "dft", "energy_above_hull_meV_per_atom": 113, "magnetic_order": "none"}, "notes_on_the_results": {"notes": ["Three bands meet at the valence top.", "The remaining notes are on the crystal's structure and ground state.", "Another structure of this formula, a measured one (COD 1200018) in space group R-3m, whose strongest bonds, judged by their lengths, form layers, lies 113 meV per atom below the crystal."]}, "run_times": {"this_property": ["r²SCAN single point with band energies, 5 runs (2 atoms, 9×9×9 k-mesh): from 1 s (bands at 162 k-points) to 2 s (bands at 237 k-points) on 4 vCPUs, summing to 7 s.", "BoltzTraP2, band interpolation and Boltzmann transport (2 atoms, 4 bands, 504 irreducible k-points): 27 s on 4 vCPUs (AMD EPYC).", "Together these used 2.3 vCPU-minutes."]}}